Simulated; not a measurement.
{"formula": "Ca5Cu6O12", "space_group": "P2/c", "property": "effective masses", "method": {"name": "r²SCAN without spin–orbit coupling or phonons, as the bare bands' conductivity masses, averaged over each edge's carriers at 300 K", "program": "The DFT code and BoltzTraP2 26.3.1"}, "notes": ["A carrier's mass is the harmonic mean over directions.", "The distance to the next band is the least at one k-point, among the states within 0.1 eV of the edge.", "The moments are held in their order, which a real crystal may have lost at 300 K. Another order, even of nearly the same energy, can halve or double a heavy mass.", "Values are capped at 50 mₑ. A heavier mass is only rough, and the interpolation's noise can make it far too light.", "The remaining notes are on the crystal's structure and ground state.", "r²SCAN can choose the wrong magnetic order, or give one to a crystal that really has none."], "caution": "Some of these results are doubtful; see the notes after them.", "structure": {"cell": {"a": 5.436, "b": 6.353, "c": 16.8, "beta": 104.79}, "sites": [["Ca", "2e", 0, 0.2598, 0.25], ["Ca", "4g", 0.005, 0.2505, 0.452], ["Ca", "4g", 0.0122, 0.2444, 0.8545], ["Cu", "2b", 0.5, 0.5, 0], ["Cu", "2f", 0.5, 0.0177, 0.25], ["Cu", "4g", 0.4931, 0.0124, 0.082], ["Cu", "4g", 0.4941, 0.4831, 0.6656], ["O", "4g", 0.2486, 0.4408, 0.5649], ["O", "4g", 0.2512, 0.0612, 0.977], ["O", "4g", 0.2527, 0.0493, 0.1526], ["O", "4g", 0.2636, 0.4568, 0.3928], ["O", "4g", 0.2641, 0.4699, 0.7322], ["O", "4g", 0.2702, 0.0042, 0.8116]], "relaxed_in": "r²SCAN", "starting_structure": "a calculated one from the Materials Project"}, "values": {"electron_mass_mₑ": 1.5, "electron_masses_by_direction_mₑ": {"at 4° from c": 0.54, "at 4° from the normal to the bc plane": 9.7, "along b": 31}, "electron_density_of_states_mass_mₑ": 3.0, "effective_density_of_conduction_states_at_300_K_per_cm3": 1.3e+20, "distance_to_the_next_conduction_band_of_its_spin_eV": 0.12, "hole_mass_mₑ": 6.7, "hole_masses_by_direction_mₑ": {"along c": 2.5, "normal to the bc plane": 40, "along b": "over 50"}, "hole_density_of_states_mass_mₑ": 7.2, "effective_density_of_valence_states_at_300_K_per_cm3": 4.8e+20, "distance_to_the_next_valence_band_of_its_spin_eV": 0.0}, "ground_state": {"method": "r²SCAN", "program": "dft", "energy_above_hull_meV_per_atom": 14, "magnetic_order": "antiferromagnetic"}, "notes_on_the_results": {"notes": ["Holes: 2.47 mₑ along c, 39.9 normal to the bc plane and 72 along b, with a harmonic mean of 6.75. Their density-of-states mass, with all bands and valleys, is 7.16 mₑ. At the edge's own wavevector, the next band of its spin lies 0.14 eV lower. Among the states within 0.1 eV of the edge, that vertical distance falls to zero.", "The gap of these bands, 0.15 eV, is well under HSE06's, 0.87, but HSE06 can overstate the gaps of such compounds, so either may be the nearer.", "The real crystal may be a metal, without these band edges.", "The magnetic cell is twice as large as the crystal's primitive cell. That folds the bands, so the next band can be the same one, brought from another wavevector.", "The remaining notes are on the crystal's structure and ground state.", "Without a U, the gap in r²SCAN of a compound with moments on an open d shell can be several times too narrow."], "on_the_method": {"known_error": "We have no test on magnets or on bands as narrow as its holes', whose masses depend strongly on the functional, and whose real carriers often hop as small polarons."}}, "run_times": {"this_property": ["r²SCAN single point with band energies, 14 runs (92 atoms, 96 k-points, spin-polarised): from 5.1 min (bands at 18 k-points) to 22 min (bands at 92 k-points) on 32 vCPUs (AMD EPYC), summing to 2.6 h.", "BoltzTraP2, band interpolation and Boltzmann transport (92 atoms, 22 bands, 562 irreducible k-points): 15 s on 4 vCPUs (AMD EPYC).", "Together these used 82 vCPU-hours."]}}